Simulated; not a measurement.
{"formula": "La2CuO4", "space_group": "I4/mmm", "property": "phonon spectrum", "method": {"name": "harmonic phonons by finite displacements in r²SCAN", "program": "The DFT code for the forces and phonopy 4.13 for the interpolation, with our own scripts for the force constants and sums", "known_error": "In our tests of r²SCAN on magnetic insulators, mostly with a U, the highest optical frequency at Γ, without any longitudinal shift, was typically 1% from the measured one and at worst 35% (17 crystals), and the entropy, which lacks the spins' part, up to 22% too low (4)."}, "notes": ["The force constants are from frozen waves at 8 distinct wavevectors, on a superlattice that is at least 11 Å across.", "Its magnetic state has less symmetry than its space group, as has any distortion that comes with it, which can split modes, and where it makes two kinds of one named point, the softer is listed.", "The LO–TO splitting is from Born charges and ε∞ found by perturbation theory with PBEsol+U, on the crystal as relaxed in PBEsol+U, with a U of 7 eV on Cu, so the longitudinal modes and the highest frequency are less sure than the rest.", "The optical frequencies at Γ are without the shift of the longitudinal modes.", "The sums over the modes are given whether or not the crystal survives to each temperature, and leave out anharmonicity, thermal expansion and the spins' part.", "An instability between the calculated wavevectors could be missed, as could a weak one to a uniform strain.", "The Debye temperature is that of a Debye spectrum with the same mean frequency, and can lie far from the usual one, which rests on the sound waves.", "The dispersion's lines are in the reciprocal axes of the conventional cell, and run from Γ up to the wave that doubles the primitive cell. A point with * is interpolated, which is least sure for the lowest branches, and can make a real mode imaginary. At ζ = 0 the longitudinal modes have their shift for that direction. The moments make some equivalent directions unlike. Each line is only one of those, and its indices don't say which.", "Wavevectors q are in the reciprocal axes of the conventional cell.", "The remaining notes are on the crystal's structure and ground state.", "r²SCAN can choose the wrong magnetic order, or give one to a crystal that really has none."], "caution": "The crystal's structure or ground state is in some doubt; see the notes after the results.", "values": {"has_imaginary_modes": false, "highest_frequency_cm-1": 566, "optical_frequencies_at_gamma_cm-1": [125, 125, 127, 127, 132, 233, 251, 262, 282, 282, 293, 319, 319, 440, 440, 458, 458, 493], "highest_longitudinal_frequency_at_gamma_cm-1": 541, "frequencies_at_zone_boundary_cm-1": {"q = (0, 0, 1)": [58, 58, 84, 84, 121, 130, 145, 145, 169, 204, 292, 292, 311, 311, 335, 408, 439, 439, 459, 459, 551], "q = (1/2, 0, 1/2)": [99, 106, 108, 109, 143, 175, 186, 193, 219, 221, 279, 279, 305, 358, 362, 390, 393, 410, 413, 493, 506], "q = (1/2, 1/2, 0)": [116, 127, 128, 138, 151, 180, 192, 194, 234, 255, 259, 266, 273, 273, 288, 296, 309, 373, 477, 550, 563]}, "dispersion_cm-1": {"(ζ, 0, 0)": {"ζ = 0": [0, 0, 0, 125, 125, 127, 132, 132, 233, 251, 262, 282, 293, 312, 319, 373, 440, 458, 458, 493, 517], "ζ = 1/4*": [52, 80, 111, 118, 127, 144, 160, 164, 211, 243, 269, 285, 300, 317, 341, 411, 417, 419, 439, 492, 504], "ζ = 1/2*": [86, 106, 109, 122, 141, 175, 182, 198, 217, 219, 279, 285, 301, 356, 364, 389, 394, 411, 414, 493, 507], "ζ = 3/4*": [83, 85, 100, 108, 138, 148, 164, 183, 186, 195, 279, 284, 298, 336, 337, 410, 419, 441, 447, 463, 514], "ζ = 1": [58, 58, 84, 84, 121, 130, 145, 145, 169, 204, 292, 292, 311, 311, 335, 408, 439, 439, 459, 459, 551]}, "(ζ, ζ, 0)": {"ζ = 0": [0, 0, 0, 125, 125, 127, 132, 132, 233, 251, 262, 282, 293, 312, 319, 373, 440, 458, 458, 493, 517], "ζ = 1/8*": [37, 37, 94, 118, 134, 136, 142, 149, 220, 251, 262, 270, 295, 312, 324, 398, 418, 438, 440, 506, 516], "ζ = 1/4*": [67, 82, 124, 133, 151, 156, 161, 195, 212, 250, 253, 258, 281, 307, 315, 343, 387, 394, 475, 528, 529], "ζ = 3/8*": [95, 115, 133, 142, 162, 165, 182, 201, 245, 246, 248, 256, 270, 281, 301, 314, 340, 363, 480, 544, 556], "ζ = 1/2": [116, 127, 128, 138, 151, 180, 192, 194, 234, 255, 259, 266, 273, 273, 288, 296, 309, 373, 477, 550, 563]}, "(0, 0, ζ)": {"ζ = 0": [0, 0, 0, 125, 125, 127, 127, 143, 233, 251, 282, 282, 293, 319, 319, 404, 440, 440, 458, 458, 541], "ζ = 1/4*": [18, 18, 38, 116, 116, 135, 135, 143, 229, 234, 283, 283, 305, 318, 318, 405, 439, 439, 458, 458, 542], "ζ = 1/2*": [35, 35, 74, 103, 104, 141, 141, 141, 204, 220, 287, 287, 315, 316, 321, 406, 439, 439, 458, 458, 546], "ζ = 3/4*": [50, 50, 91, 91, 104, 137, 144, 144, 179, 210, 290, 290, 312, 313, 332, 407, 439, 439, 459, 459, 550], "ζ = 1": [58, 58, 84, 84, 121, 130, 145, 145, 169, 204, 292, 292, 311, 311, 335, 408, 439, 439, 459, 459, 551]}}, "density_of_states": {"bin_width_cm-1": 40, "percent_of_modes": [0, 3, 12, 13, 11, 8, 10, 10, 8, 6, 5, 5, 4, 5, 0]}, "mean_frequency_cm-1": 268, "mean_frequency_by_element_cm-1": {"La": 146, "Cu": 195, "O": 348}, "debye_temperature_of_the_mean_frequency_K": 515, "widest_gap_cm-1": 0, "zero_point_energy_meV_per_atom": 49.9, "vibrational_free_energy_meV_per_atom": {"50 K": 50, "100 K": 48, "200 K": 36, "298 K": 16, "600 K": -87, "1000 K": -280}, "vibrational_entropy_J_per_K_mol_atoms": {"50 K": 1.5, "100 K": 6.1, "200 K": 16.1, "298 K": 24.0, "600 K": 40.0, "1000 K": 52.4}, "isochoric_heat_capacity_J_per_K_mol_atoms": {"50 K": 3.7, "100 K": 10.3, "200 K": 18.1, "298 K": 21.3, "600 K": 23.9, "1000 K": 24.6}, "isochoric_specific_heat_at_298_K_J_per_g_K": 0.368, "mean_on_site_force_constant_N_per_m": {"La": 212, "Cu": 162, "O": 126}, "rms_displacement_along_one_axis_at_298_K_Å": {"La": 0.066, "Cu": 0.071, "O": 0.086}, "rms_displacement_along_one_axis_at_0_K_Å": {"La": 0.031, "Cu": 0.04, "O": 0.059}, "rms_displacement_by_axis_at_298_K_Å": {"La": {"c": 0.066, "perpendicular to c": 0.066}, "Cu": {"c": 0.079, "perpendicular to c": 0.066}, "O": {"c": 0.096, "perpendicular to c": 0.081}}}, "measured": ["Measured on La2CuO4 (Cmce): Debye temperature 460 K (calorimetric, from T^3 term, low-temperature specific heat).", "Measured on La2CuO4 (phase not stated): Debye temperature 385 K (calorimetric, nonsuperconducting).", "Measured on La2CuO4 (Cmce): highest zone-centre phonon 684 cm⁻¹ (10 K, infrared reflectance with Kramers-Kronig analysis)."], "structure": {"cell": {"a": 3.993, "c": 12.612}, "sites": [["La", "4e", 0, 0, 0.3517], ["Cu", "2a", 0, 0, 0], ["O", "4c", 0, 0.5, 0], ["O", "4d", 0, 0.5, 0.25]], "relaxed_in": "r²SCAN", "starting_structure": "a calculated one from the Materials Project"}, "ground_state": {"method": "r²SCAN", "program": "dft", "energy_above_hull_meV_per_atom": 0, "magnetic_order": "antiferromagnetic"}, "notes_on_the_results": {"notes": ["The zone's boundary is listed only where a wave doubles the cell. The softest mode there has 90% of its kinetic energy on La and 10% on O, and moves the atoms mostly perpendicular to c.", "The spectrum has no gap wider than 6 cm⁻¹.", "The forces are those of its calculated antiferromagnetic order at 0 K.", "The remaining notes are on the crystal's structure and ground state.", "Without a U, the gap in r²SCAN of a compound with moments on an open d shell can be several times too narrow."]}, "run_times": {"this_property": ["r²SCAN single point, 24 runs (spin-polarised): from 8 s (14 atoms, 256 k-points) to 62 s (28 atoms, 128 k-points) on 16 vCPUs, summing to 14 min.", "r²SCAN single point, 26 runs (28 atoms, 128 k-points, spin-polarised): 54 s to 5.6 min each on 16 vCPUs (Intel Xeon), summing to 60 min.", "PBEsol+U single point, 6 runs (14 atoms, spin-polarised): from 9 s (36 k-points, light settings) to 21 s (256 k-points) on 4 vCPUs, summing to 78 s.", "PBEsol+U search for the lowest filling of the orbitals, 2 runs (14 atoms, 3×3×3 k-mesh, spin-polarised, light settings): 5 to 7 s each on 4 vCPUs (Intel Xeon).", "PBEsol+U relaxation (14 atoms, 96 k-points, spin-polarised, 5 steps): 8 s on 16 vCPUs (AMD EPYC).", "PBEsol+U single point with band energies, 3 runs (14 atoms, 200 k-points, spin-polarised): from 12 s (bands at 42 k-points) to 13 s (bands at 51 k-points) on 16 vCPUs (AMD EPYC), summing to 38 s.", "PBEsol+U DFPT permittivity and Born charges with their ground state (14 atoms, 200 k-points, 800-point k-mesh for the field's response in a reduced basis, spin-polarised): 4.9 min on 16 vCPUs (AMD EPYC).", "phonopy, phonon spectrum and thermal properties from given force constants (7 atoms): 2 s on 4 vCPUs (AMD EPYC).", "phonopy, phonon density of states from given force constants (7 atoms): 2 s on 4 vCPUs (AMD EPYC).", "phonopy, phonon dispersion from given force constants (7 atoms): 1 s on 4 vCPUs (AMD EPYC).", "Together these used 21 vCPU-hours."]}}